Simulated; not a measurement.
{"formula": "Ca3TeO6", "space_group": "R-3", "property": "refractive index and optical absorption", "method": {"name": "r²SCAN by independent particles, moved to HSE06's gap, without excitons, local fields, phonons or spin–orbit coupling", "program": "dft", "known_error": "In our tests on 54 crystals with direct gaps over 1.2 eV, it missed the refractive index measured below the gap by 3% on average, while Abbe numbers were about a quarter too high, and absorption near the edge was often only half the measured."}, "notes": ["If p, d or f levels of Te form a band edge, spin–orbit coupling mixes them, which can brighten a weak or forbidden transition, though not one that parity forbids.", "The remaining notes are on the crystal's structure and ground state.", "The gap in r²SCAN is typically 20 to 30% too narrow, by our tests."], "caution": "The crystal's structure or ground state is in some doubt; see the notes after the results.", "structure": {"cell": {"a": 5.771, "c": 13.804}, "sites": [["Ca", "3a", 0, 0, 0], ["Ca", "6c", 0, 0, 0.2691], ["Te", "3b", 0, 0, 0.5], ["O", "18f", 0.0421, 0.2887, 0.5821]], "relaxed_in": "r²SCAN", "starting_structure": "a calculated one from the Alexandria database"}, "values": {"refractive_index_at_long_wavelengths": 1.81, "electronic_permittivity": 3.26, "refractive_index_at_589_nm": 1.83, "refractive_index_at_589_nm_by_polarisation": {"across c": 1.83, "along c": 1.82}, "birefringence_at_long_wavelengths": 0.011, "birefringence_at_589_nm": 0.011, "abbe_number": 50, "onset_of_direct_absorption_at_1_per_μm_eV": 6.0, "onset_above_band_gap_eV": 0.55, "onset_of_direct_absorption_at_10_per_μm_eV": 6.32, "direct_absorption_at_589_nm_per_μm": 0, "efficiency_of_an_ideal_solar_cell_0.5_μm_thick_by_direct_absorption_percent": 0.0}, "ground_state": {"method": "r²SCAN", "program": "dft", "energy_above_hull_meV_per_atom": 30, "magnetic_order": "none"}, "notes_on_the_results": {"notes": ["Every transition is moved up by 1.14 eV, which makes the least direct gap 5.90 eV, as in HSE06. The band gap in HSE06 is 5.45 eV, and without phonons nothing is absorbed between the two.", "The transition across r²SCAN's least direct gap, at Γ, is forbidden or nearly so: its Kane energy 2|p|²/m is under 0.01 eV. The first transition at that point whose mean Kane energy is 1 eV or more lies 0.13 eV higher.", "The polarisations' onsets lie close together: their spread, from where one reaches 1 per μm to where all do, is 0.03 eV.", "Up to 13 eV, the mean ε₂, smoothed by 0.1 eV, has peaks of 2.0 at 7.0 eV, 4.7 at 9.6 eV and 6.9 at 10.8 eV.", "The onsets share the error of HSE06's gap. In our tests on crystals other than halides to which it gave 4 to 6 eV, HSE06 missed 14 measured band gaps by 0.4 eV on average, nearly always too narrow, and 28 edges of absorption by as much, either way.", "The remaining notes are on the crystal's structure and ground state.", "The crystal lies 30 meV per atom above another structure of this formula, one built by analogy with a form of Mg₃TeO₆, in space group R-3 too but with its atoms arranged differently.", "Another structure of this formula, one from the Materials Project in space group P2_1/c, lies 28 meV per atom below the crystal."]}, "run_times": {"this_property": ["HSE06 single point with band energies (10 atoms, 50 k-points, bands at 2 k-points): 12 s on 16 vCPUs (AMD EPYC).", "r²SCAN single point with independent-particle optics (10 atoms, 5×5×5 k-mesh, 86 bands, k·p interpolation between the k-points): 1.8 min on 4 vCPUs (Intel Xeon).", "r²SCAN single point with independent-particle optics (10 atoms, 5×5×5 k-mesh, 1 k-point for the optics, 35 empty bands): 8 s on 4 vCPUs (AMD EPYC).", "Together these used 11 vCPU-minutes."]}}